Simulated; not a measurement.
{"subject": "A step of wet etching: the Si–C bond of Si(CH₃)₃–CH₃, attacked in water by HF₂⁻, with 3 further water molecules", "context": "The cluster is a free molecule that stands for one site of a low-k organosilicate, with no lattice to hold it. The etchant is met in buffered and dilute HF. Clusters and etchants are crossed systematically, so this needn't be a workable etch, and one step's rate isn't a film's etch rate.", "cluster_smiles": "C[Si:1](C)(C)[CH3:2]", "etchant_smiles": "[F-:3].F", "numbered_atoms": "1 is the centre, 2 leaves it, and 3 or an atom like it attacks. Protons on N, O, S and halogens are free to move, so the names are of the starting forms.", "total_charge": -1, "method": {"search": "A learned potential (OrbMol-v2), with a correction for the solvent that we fitted to DFT, searched at random for the complexes, intermediates and saddles, with protons passing directly or by way of the other molecules. It kept only paths on which the named etchant breaks the named bond, though a water may bind the centre too, and which leave the cluster's other bonds whole. So an attack by another of the molecules, on another bond or on a capping group may be faster. Most of that search ran on a quicker network that we taught to copy the potential, which then refined the lowest. All structures are closed shells, so no path by way of radicals, or of the solid's own electrons and holes, was searched.", "structures_and_vibrations": "B3LYP-D4 in PySCF, in a C-PCM continuum of water with SMD's radii (but at least 2 Å for metals), then converged the lowest candidates, followed each saddle downhill to both its ends by relaxations in short steps, and gave the vibrations, by differences of its forces. Its basis is def2-SVP on H to F, and def2-TZVP on heavier atoms without the main groups' f functions, with diffuse functions on N, chalcogens and halogens. Every structure, vibration and energy here is from DFT or beyond. ", "energies": "Final energies are single points by PySCF, in the def2-TZVPD basis with density fitting, in SMD's continuum of water at 25 °C, with SMD18's radii for Br and I and at least 2 Å for each metal. Elements past Kr have def2's scalar-relativistic core potentials, and there is no other relativity, no spin–orbit coupling and no counterpoise correction. The second continuum is C-PCM, with 1.2 times the van der Waals radii (1.32 Å for H, and at least 2.4 Å for metals) and no surface tensions. The values in a vacuum are on the same structures. There most ions with two or more negative charges don't bind their last electrons, which only the basis holds in. CCSD(T) is a composite estimate of its basis limit in a vacuum, with ωB97M-V's solvation energy added: Hartree–Fock in quadruple zeta, MP2's correlation extrapolated from triple and quadruple zeta (both by PySCF), and Psi4's DLPNO-CCSD(T) less its local MP2 in triple zeta, with its normal cut-offs, but for a tight one on pairs and looser ones on triples. The bases are jun-cc-pV(n+d)Z for H, B to F and Al to Cl, cc-pwCVnZ for the d block, and aug-cc-pwCVnZ less its highest diffuse shell for the heavier p block, with core potentials from Cu on. The d block's outer cores and the heavier p block's d shells are correlated, and other cores are frozen. On 14 small reactions of ours, the local approximation was 0.014 eV (0.6% of their mean size) from canonical CCSD(T) on average, and at most 0.04 eV (3%), and bound every complex a little too weakly.", "charges_and_bond_orders": "Charges, Wiberg's bond orders (both in intrinsic atomic orbitals) and frontier levels are ωB97M-V's in SMD. Atoms are numbered by their lines in that point's own structure, and angles are in degrees.", "free_energies": "A free energy adds to each method's energy the zero-point and thermal terms of a rigid rotor and harmonic oscillator, with Grimme's free-rotor entropy for soft modes, at 1 mol/L. Each state is the lowest arrangement that was found for it, with no symmetry number or entropy of conformers, so values are for one bond. Changes of conformer and of hydrogen bonds, the moves of protons away from an intermediate's centre or within the reactants' and products' complexes, and a metal's uptake of water are all taken to be fast.", "barriers_and_rates": "The barrier is the largest rise in free energy along the path, from the separate reactants, their complex, or any intermediate that is reached before that rise's top. B3LYP-D4, with estimated thermal terms, judges which minima off the path are so reached. But where such a minimum seemed deep enough to raise the barrier, and its way in lay within about 30 kJ/mol of that top, ωB97M-V at 25 °C settles it for all methods. Every method's barrier is along the path that is lowest by ωB97M-V, which needn't be its own lowest. Rates are Eyring's, with no tunnelling or recrossing. The continuum is that of pure water at 25 °C at every temperature, which is a rough stand-in for a hot or concentrated bath, and its own entropy is counted in the energy. Bringing molecules together costs a gas's entropy here, so a barrier from the separate reactants probably grows too fast with temperature, by roughly 15 kJ/mol in 100 K, and these rates give no reliable activation energy."}, "known_errors": "These calculations missed their check against measurements, in every method. On 31 measured rates of molecules in water, ωB97M-V's barriers are 13 kJ/mol (17%) off on average, which is over a hundredfold in rate. It orders 49 of 53 clearly different pairs of molecules' rates rightly, but its differences are about as far off as the measured ones are large. Against 19 etch rates of Si, Ge and their compounds, each taken as one site's barrier, it's 27 kJ/mol (30%) off, and orders only 16 of 21 clear pairs rightly, so it doesn't predict selectivities. Its 22 activation energies are 30 kJ/mol (51%) too low on average. No molecule tested an oxidation, fluoride's attack on Si, or any bond of Si or Ge but Si–O, and nothing tested HfO₂, ZrO₂, a low-k film or any III–V compound but AlN. In our own tests, three new searches in place of the one, with an earlier and less thorough way of following them up, moved 102 barriers by 4 kJ/mol (6%) on average, 13 of them by over 10, and by at most 26. Converging and vibrating the structures again in a triple-zeta basis on every atom moved 21 smaller cases' barriers by 1.2 kJ/mol (1.4%) on average, and by at most 4. The forces leave out the grid's response. Adding it, on a finer grid, moved 34 structures' free energies by 0.3 kJ/mol on average (0.4% of a typical barrier), and by at most 3.", "separate_reactants": {"about": "The zero of every level is the cluster alone at 1 mol/L, and the etchant together with its waters at 1 mol/L, each in the continuum. The etchant's waters are arranged as in a further search, for forms with fewer hydrogen bonds, whose softer vibrations lower the free energy. ", "cluster": {"centre": "Si2", "centre's_charge": 1.43, "centre's_neighbours": [{"atoms": "Si2–C5", "group": "CH₃, which leaves", "length_ang": 1.878, "bond_order": 0.85, "charge": -0.89}, {"atoms": "Si2–C1", "group": "CH₃", "length_ang": 1.878, "bond_order": 0.85, "charge": -0.89, "angle_from_the_leaving_atom": 109}, {"atoms": "Si2–C3", "group": "CH₃", "length_ang": 1.878, "bond_order": 0.85, "charge": -0.89, "angle_from_the_leaving_atom": 110}, {"atoms": "Si2–C4", "group": "CH₃", "length_ang": 1.878, "bond_order": 0.85, "charge": -0.89, "angle_from_the_leaving_atom": 109}], "highest_filled_eV": -10.368, "lowest_empty_eV": 1.235}, "etchant_with_its_waters": {"molecules": "HF₂⁻ + 3 H₂O", "highest_filled_eV": -11.33, "imaginary_modes_counted_as_real_per_cm": ["52i"]}}, "mechanism": "direct: no adduct of the new group was found to lie on the path", "lowest_path_found": [{"point": "the reactants' complex", "molecules": "SiC₄H₁₂ + HF₂⁻ + 3 H₂O", "free_energy_at_25_C_kJ_per_mol": {"ωB97M-V": 40.1, "PBE0-D3(BJ)": 37.3, "r²SCAN-D4": 35.2, "LC-ωPBE-D3(BJ)": 41.1, "ωB97M-V in C-PCM": 43.4}, "energy_without_thermal_terms_by_ωB97M-V_kJ_per_mol": -22.5, "centre": "Si2", "centre's_charge": 1.42, "centre's_neighbours": [{"atoms": "Si2–C5", "group": "CH₃, which leaves", "length_ang": 1.878, "bond_order": 0.85, "charge": -0.89}, {"atoms": "Si2–C1", "group": "CH₃", "length_ang": 1.878, "bond_order": 0.85, "charge": -0.89, "angle_from_the_leaving_atom": 109}, {"atoms": "Si2–C3", "group": "CH₃", "length_ang": 1.877, "bond_order": 0.85, "charge": -0.89, "angle_from_the_leaving_atom": 109}, {"atoms": "Si2–C4", "group": "CH₃", "length_ang": 1.878, "bond_order": 0.85, "charge": -0.89, "angle_from_the_leaving_atom": 109}]}, {"point": "saddle 1", "what": "Between the two ends of its descents, Si2–F6 forms, Si2–C5 breaks and H23 moves from F7 to C5.", "unstable_mode_per_cm": "866i", "that_mode_mostly_changes": ["C5–H23", "F7–H23"], "free_energy_at_25_C_kJ_per_mol": {"ωB97M-V": 181.0, "PBE0-D3(BJ)": 190.5, "r²SCAN-D4": 174.0, "LC-ωPBE-D3(BJ)": 195.2, "ωB97M-V in C-PCM": 189.4}, "energy_without_thermal_terms_by_ωB97M-V_kJ_per_mol": 117.6, "centre": "Si2", "centre's_charge": 1.46, "centre's_neighbours": [{"atoms": "Si2–C5", "group": "CH₃, which leaves", "length_ang": 2.239, "bond_order": 0.41, "charge": -0.92}, {"atoms": "Si2–C1", "group": "CH₃", "length_ang": 1.885, "bond_order": 0.85, "charge": -0.86, "angle_from_the_leaving_atom": 96}, {"atoms": "Si2–C3", "group": "CH₃", "length_ang": 1.883, "bond_order": 0.85, "charge": -0.87, "angle_from_the_leaving_atom": 88}, {"atoms": "Si2–C4", "group": "CH₃", "length_ang": 1.888, "bond_order": 0.85, "charge": -0.86, "angle_from_the_leaving_atom": 94}, {"atoms": "Si2–F6", "group": "F", "length_ang": 1.956, "bond_order": 0.31, "charge": -0.62, "hydrogen_bonds_accepted": 2, "angle_from_the_leaving_atom": 179}], "other_changing_bonds": [{"atoms": "C5–H23", "length_ang": 1.474, "bond_order": 0.33}, {"atoms": "F7–H23", "length_ang": 1.117, "bond_order": 0.45}]}, {"point": "the products' complex", "molecules": "SiC₃H₉F + CH₄ + F⁻ + 3 H₂O", "free_energy_at_25_C_kJ_per_mol": {"ωB97M-V": -60.3, "PBE0-D3(BJ)": -50.8, "r²SCAN-D4": -63.6, "LC-ωPBE-D3(BJ)": -51.1, "ωB97M-V in C-PCM": -51.1}, "energy_without_thermal_terms_by_ωB97M-V_kJ_per_mol": -114.4, "centre": "Si2", "centre's_charge": 1.64, "centre's_neighbours": [{"atoms": "Si2–C5", "group": "CH₄, which leaves", "length_ang": 4.468, "bond_order": 0, "charge": -0.67}, {"atoms": "Si2–C1", "group": "CH₃", "length_ang": 1.855, "bond_order": 0.84, "charge": -0.91}, {"atoms": "Si2–C3", "group": "CH₃", "length_ang": 1.854, "bond_order": 0.85, "charge": -0.91}, {"atoms": "Si2–C4", "group": "CH₃", "length_ang": 1.855, "bond_order": 0.85, "charge": -0.92}, {"atoms": "Si2–F7", "group": "F", "length_ang": 1.667, "bond_order": 0.58, "charge": -0.57, "hydrogen_bonds_accepted": 2}], "imaginary_modes_counted_as_real_per_cm": ["14i"]}], "barrier": {"at_25_C_kJ_per_mol": {"ωB97M-V": 181.0, "PBE0-D3(BJ)": 190.5, "r²SCAN-D4": 174.0, "LC-ωPBE-D3(BJ)": 195.2, "ωB97M-V in C-PCM": 189.4}, "range_over_the_methods_kJ_per_mol": 21.2, "that_range_as_percent_of_ωB97M-V's_barrier": 12, "by_ωB97M-V_it_runs": "from the separate reactants to saddle 1", "its_parts_by_ωB97M-V_kJ_per_mol": {"energy_in_a_vacuum": 95.7, "the_continuum": 21.9, "zero_point_energy": 3.9, "thermal_enthalpy": -3.1, "minus_T_times_entropy": 62.6}, "the_same_rise_by_the_structures'_B3LYP-D4_kJ_per_mol": 211.3}, "rates": [{"celsius": 25, "barrier_by_ωB97M-V_kJ_per_mol": 181.0, "log10_of_the_rate_per_second_with_1_mol_per_L_of_etchant": {"ωB97M-V": -18.9, "PBE0-D3(BJ)": -20.6, "r²SCAN-D4": -17.7, "LC-ωPBE-D3(BJ)": -21.4, "ωB97M-V in C-PCM": -20.4}, "log10_of_the_dilute_rate_constant_from_the_separate_reactants_by_ωB97M-V_L_per_mol_s": -18.9}, {"celsius": 80, "barrier_by_ωB97M-V_kJ_per_mol": 192.2, "log10_of_the_rate_per_second_with_1_mol_per_L_of_etchant": {"ωB97M-V": -15.6, "PBE0-D3(BJ)": -17.0, "r²SCAN-D4": -14.5, "LC-ωPBE-D3(BJ)": -17.7, "ωB97M-V in C-PCM": -16.8}}], "another_path": {"mechanism": "direct: no adduct of the new group was found to lie on the path", "points": ["the reactants' complex", {"point": "saddle 2", "what": "Between the two ends of its descents, H23 moves from F7 to C5.", "unstable_mode_per_cm": "230i", "that_mode_mostly_changes": ["F7–H23"], "free_energy_at_25_C_kJ_per_mol": {"ωB97M-V": 196.5, "PBE0-D3(BJ)": 195.0, "r²SCAN-D4": 181.0, "LC-ωPBE-D3(BJ)": 199.1, "ωB97M-V in C-PCM": 216.6}, "energy_without_thermal_terms_by_ωB97M-V_kJ_per_mol": 135.0, "note": "By ωB97M-V, with the thermal terms, it lies under a neighbouring minimum, and so is no barrier from that side.", "centre": "Si2", "centre's_charge": 1.52, "centre's_neighbours": [{"atoms": "Si2–C5", "group": "CH₄, which leaves", "length_ang": 2.111, "bond_order": 0.39, "charge": -0.82}, {"atoms": "Si2–C1", "group": "CH₃", "length_ang": 1.848, "bond_order": 0.9, "charge": -0.89, "angle_from_the_leaving_atom": 108}, {"atoms": "Si2–C3", "group": "CH₃", "length_ang": 1.848, "bond_order": 0.9, "charge": -0.89, "angle_from_the_leaving_atom": 109}, {"atoms": "Si2–C4", "group": "CH₃", "length_ang": 1.855, "bond_order": 0.89, "charge": -0.89, "angle_from_the_leaving_atom": 97}], "other_changing_bonds": [{"atoms": "C5–H23", "length_ang": 1.199, "bond_order": 0.63}, {"atoms": "F7–H23", "length_ang": 1.506, "bond_order": 0.14}]}, {"point": "intermediate 1", "what": "an intermediate with the bond whole", "molecules": "SiC₄H₁₃⁺ + 2 F⁻ + 3 H₂O", "free_energy_at_25_C_kJ_per_mol": {"ωB97M-V": 197.7, "PBE0-D3(BJ)": 203.4, "r²SCAN-D4": 188.9, "LC-ωPBE-D3(BJ)": 207.0, "ωB97M-V in C-PCM": 220.1}, "energy_without_thermal_terms_by_ωB97M-V_kJ_per_mol": 137.9, "centre": "Si2", "centre's_charge": 1.57, "centre's_neighbours": [{"atoms": "Si2–C5", "group": "CH₄, which leaves", "length_ang": 2.434, "bond_order": 0.19, "charge": -0.7}, {"atoms": "Si2–C1", "group": "CH₃", "length_ang": 1.84, "bond_order": 0.92, "charge": -0.89, "angle_from_the_leaving_atom": 92}, {"atoms": "Si2–C3", "group": "CH₃", "length_ang": 1.835, "bond_order": 0.93, "charge": -0.89, "angle_from_the_leaving_atom": 105}, {"atoms": "Si2–C4", "group": "CH₃", "length_ang": 1.834, "bond_order": 0.93, "charge": -0.89, "angle_from_the_leaving_atom": 104}], "imaginary_modes_counted_as_real_per_cm": ["24i"]}, {"point": "saddle 3", "what": "Between the two ends of its descents, Si2–F7 forms and Si2–C5 breaks.", "unstable_mode_per_cm": "76i", "that_mode_mostly_changes": ["Si2–F7", "Si2–C5"], "free_energy_at_25_C_kJ_per_mol": {"ωB97M-V": 207.9, "PBE0-D3(BJ)": 216.2, "r²SCAN-D4": 200.7, "LC-ωPBE-D3(BJ)": 219.7, "ωB97M-V in C-PCM": 229.4}, "energy_without_thermal_terms_by_ωB97M-V_kJ_per_mol": 142.6, "centre": "Si2", "centre's_charge": 1.57, "centre's_neighbours": [{"atoms": "Si2–C5", "group": "CH₄, which leaves", "length_ang": 2.615, "bond_order": 0.14, "charge": -0.64}, {"atoms": "Si2–C1", "group": "CH₃", "length_ang": 1.836, "bond_order": 0.93, "charge": -0.88, "angle_from_the_leaving_atom": 108}, {"atoms": "Si2–C3", "group": "CH₃", "length_ang": 1.836, "bond_order": 0.93, "charge": -0.88, "angle_from_the_leaving_atom": 106}, {"atoms": "Si2–C4", "group": "CH₃", "length_ang": 1.842, "bond_order": 0.91, "charge": -0.89, "angle_from_the_leaving_atom": 85}, {"atoms": "Si2–F7", "group": "F", "length_ang": 2.807, "bond_order": 0.05, "charge": -0.69, "hydrogen_bonds_accepted": 4, "angle_from_the_leaving_atom": 68}]}, "the products' complex"], "barrier_at_25_C_kJ_per_mol": {"ωB97M-V": 207.9, "PBE0-D3(BJ)": 216.2, "r²SCAN-D4": 200.7, "LC-ωPBE-D3(BJ)": 219.7, "ωB97M-V in C-PCM": 229.4}}, "net_reaction": {"about": "That bond's reaction with the neutral reagent, between separate molecules in the continuum with no explicit water, each at 1 mol/L but for water, which is pure. Against eight measured equilibria, ωB97M-V's net reactions are 28 kJ/mol (109%) too favourable for the four in which HF replaces a borate's OH, and 6 (47%) off on average for the rest. Against the NBS tables (Wagman et al., J. Phys. Chem. Ref. Data 11, Suppl. 2, 1982), ωB97M-V in SMD hydrates a lone HF 14 kJ/mol (43%) too weakly, and a water 4 kJ/mol (16%) too strongly, which by itself makes the side with HF too high.", "smiles": "C[Si](C)(C)C + F >> C + C[Si](C)(C)F", "free_energy_at_25_C_kJ_per_mol": {"ωB97M-V": -144.8, "PBE0-D3(BJ)": -136.2, "r²SCAN-D4": -149.8, "LC-ωPBE-D3(BJ)": -139.0, "CCSD(T)": -142.3, "ωB97M-V in C-PCM": -148.1}, "energy_without_thermal_terms_by_ωB97M-V_kJ_per_mol": -142.5}, "starts_in_the_search": 9116, "doubts": ["Some of these results are doubtful; see the notes after them."], "series": ["Si–CH₃, with OH or CH₃ on the centre, in which what changes is the number of CH₃ groups on the centre", "Si(CH₃)₃–CH₃ with each etchant"], "structures_ang": {"the separate cluster": ["C 1.409 -1.041 0.678", "Si -0.001 -0.001 0.001", "C -1.570 -1.031 -0.063", "C 0.432 0.585 -1.730", "C -0.271 1.486 1.117", "H 1.181 -1.404 1.695", "H 1.596 -1.921 0.039", "H 2.342 -0.455 0.729", "H -1.852 -1.390 0.941", "H -1.439 -1.913 -0.713", "H -2.413 -0.441 -0.460", "H 0.614 -0.270 -2.403", "H -0.386 1.187 -2.162", "H 1.342 1.208 -1.723", "H 0.635 2.114 1.165", "H -1.098 2.114 0.747", "H -0.519 1.171 2.144"], "the reactants' complex": ["C -0.277 -2.440 -0.272", "Si -0.189 -0.924 -1.376", "C 1.131 0.245 -0.733", "C -1.855 -0.057 -1.387", "C 0.244 -1.450 -3.127", "F 2.750 1.752 2.460", "F 1.392 3.364 1.579", "O -1.325 0.204 2.460", "O -1.071 2.560 1.070", "O 1.328 -0.508 3.060", "H -0.530 -2.160 0.764", "H -1.045 -3.147 -0.629", "H 0.689 -2.972 -0.251", "H 2.127 -0.229 -0.763", "H 1.176 1.165 -1.340", "H 0.927 0.536 0.308", "H -2.634 -0.705 -1.823", "H -1.815 0.871 -1.981", "H -2.172 0.209 -0.365", "H -0.514 -2.140 -3.533", "H 0.301 -0.577 -3.800", "H 1.220 -1.963 -3.157", "H 2.090 2.541 2.028", "H -1.108 2.340 0.127", "H -1.688 -0.446 1.839", "H -1.254 1.040 1.935", "H -0.141 2.868 1.226", "H 1.844 0.297 2.840", "H 0.399 -0.273 2.840"], "saddle 1": ["C -1.493 0.459 -1.082", "Si -0.318 -0.568 -0.023", "C -1.126 -1.991 0.908", "C 1.476 -0.186 0.421", "C 0.221 -2.019 -1.641", "F -0.774 0.666 1.424", "F 1.117 0.205 -2.580", "O 1.289 2.827 -1.709", "O -0.022 0.047 3.898", "O 0.119 3.104 0.858", "H -2.450 0.560 -0.546", "H -1.690 0.011 -2.066", "H -1.098 1.473 -1.240", "H -1.756 -1.615 1.727", "H -1.753 -2.608 0.245", "H -0.358 -2.652 1.344", "H 2.199 -0.813 -0.118", "H 1.716 0.868 0.216", "H 1.615 -0.345 1.503", "H 0.823 -2.179 -2.558", "H -0.791 -2.369 -1.899", "H 0.668 -2.722 -0.920", "H 0.690 -0.685 -2.057", "H 1.196 1.885 -1.962", "H 0.866 2.895 -0.825", "H 0.822 -0.419 3.799", "H -0.287 0.268 2.973", "H -0.652 3.689 0.817", "H -0.247 2.216 1.094"], "the products' complex": ["C 1.496 0.216 -0.613", "Si 0.790 1.447 0.583", "C 1.197 1.063 2.351", "C 1.168 3.201 0.114", "C 0.225 -2.922 1.327", "F -2.650 -1.176 -2.185", "F -0.866 1.304 0.455", "O -2.751 -0.957 0.418", "O -0.384 -2.331 -2.665", "O -1.995 1.349 -2.301", "H 1.214 -0.811 -0.336", "H 1.143 0.416 -1.638", "H 2.597 0.281 -0.612", "H 2.287 1.139 2.507", "H 0.885 0.041 2.617", "H 0.704 1.772 3.035", "H 2.256 3.377 0.169", "H 0.673 3.911 0.796", "H 0.840 3.417 -0.916", "H 1.314 -3.074 1.349", "H -0.018 -1.954 1.788", "H -0.271 -3.730 1.885", "H -0.125 -2.925 0.285", "H -2.728 -1.069 -0.571", "H -2.117 -0.242 0.585", "H 0.281 -1.756 -2.259", "H -1.256 -1.881 -2.475", "H -2.255 0.388 -2.288", "H -1.656 1.508 -1.406"], "saddle 2": ["C 1.038 -0.424 -0.558", "Si 1.018 0.604 0.978", "C 0.330 2.314 0.834", "C 2.658 0.592 1.844", "C -0.075 -0.437 2.453", "F -2.173 -1.214 -3.167", "F -1.924 0.072 0.589", "O -2.192 1.097 -1.865", "O 0.246 -1.494 -3.992", "O -2.277 -2.234 -0.724", "H 0.077 -0.397 -1.087", "H 1.820 -0.020 -1.224", "H 1.296 -1.469 -0.327", "H 0.218 2.775 1.828", "H -0.637 2.333 0.314", "H 1.053 2.919 0.260", "H 3.023 -0.432 2.018", "H 2.617 1.128 2.805", "H 3.383 1.110 1.192", "H 0.210 0.297 3.219", "H -1.015 -0.887 2.825", "H 0.625 -1.281 2.380", "H -0.753 -0.112 1.519", "H -2.078 0.777 -0.937", "H -2.195 0.262 -2.399", "H -0.695 -1.383 -3.662", "H 0.798 -1.175 -3.264", "H -2.246 -1.907 -1.660", "H -2.149 -1.414 -0.190"], "intermediate 1": ["C 2.194 0.428 2.394", "Si 0.718 -0.009 1.388", "C -0.650 -0.814 2.309", "C 1.057 -0.502 -0.345", "C 0.041 2.322 1.202", "F -1.284 -1.113 -3.568", "F -2.071 0.715 -0.168", "O -1.227 1.354 -2.564", "O 1.038 -2.204 -3.590", "O -2.411 -1.658 -1.214", "H 1.919 0.915 3.341", "H 2.902 1.061 1.839", "H 2.698 -0.527 2.631", "H -0.289 -1.817 2.602", "H -1.547 -0.920 1.686", "H -0.889 -0.256 3.227", "H 0.133 -0.639 -0.918", "H 1.596 -1.466 -0.301", "H 1.708 0.230 -0.847", "H -0.617 3.118 0.819", "H 1.034 2.468 0.759", "H 0.058 2.380 2.297", "H -0.561 1.459 0.785", "H -1.543 1.164 -1.639", "H -1.222 0.461 -2.992", "H 0.133 -1.769 -3.567", "H 1.388 -2.090 -2.694", "H -2.299 -0.775 -0.766", "H -2.006 -1.514 -2.106"], "saddle 3": ["C 0.524 1.100 2.085", "Si 0.834 -0.489 1.219", "C 2.044 -0.691 -0.147", "C 0.738 -1.953 2.333", "C -1.456 -1.352 0.298", "F -2.895 0.122 -3.427", "F -0.177 1.187 -0.792", "O 1.612 3.029 -1.051", "O -2.728 1.738 -1.390", "O -0.364 -0.320 -3.002", "H -0.548 1.207 2.315", "H 0.857 1.964 1.498", "H 1.069 1.060 3.045", "H 2.958 -1.126 0.294", "H 2.280 0.259 -0.640", "H 1.662 -1.405 -0.894", "H 0.735 -2.905 1.783", "H 1.659 -1.913 2.945", "H -0.124 -1.910 3.014", "H -2.249 -1.140 -0.434", "H -0.953 -2.290 0.040", "H -1.870 -1.375 1.312", "H -0.811 -0.448 0.119", "H 0.932 2.303 -0.945", "H 2.461 2.594 -0.890", "H -1.793 1.584 -1.114", "H -2.840 1.130 -2.176", "H -1.333 -0.183 -3.207", "H -0.225 0.222 -2.190"]}, "notes_on_the_results": {"doubts": ["The structures' own method gives a barrier 30 kJ/mol higher, so ωB97M-V's own saddle may lie elsewhere."]}, "run_times": ["search by a learned potential (OrbMol-v2) plus a model of solvation (29 atoms): 956 s on 32 vCPUs (AMD EPYC).", "convergence of saddles, with the descents to their ends, by B3LYP-D4 in C-PCM water, in PySCF, 5 runs (29 atoms): 302 to 897 s each on 8 vCPUs (AMD EPYC).", "relaxation of the lowest candidates by B3LYP-D4 in C-PCM water, in PySCF, 3 runs (29 atoms): 344 to 495 s each on 8 vCPUs (AMD EPYC, Intel Xeon).", "vibrations by B3LYP-D4 in C-PCM water, in PySCF, 6 runs (29 atoms): 552 to 816 s each on 16 vCPUs (AMD EPYC).", "def2-TZVPD single points in PySCF, in four functionals in SMD water, and in ωB97M-V also in C-PCM and a vacuum, 11 runs (2 to 29 atoms): 11 to 1,093 s each on 4 vCPUs (AMD EPYC, Intel Xeon).", "search by a learned potential (OrbMol-v2) plus a model of solvation, 3 runs (12 to 17 atoms): 16 to 333 s each on 16 vCPUs (AMD EPYC, Intel Xeon).", "relaxation of the lowest candidates by B3LYP-D4 in C-PCM water, in PySCF, 5 runs (2 to 17 atoms): 12 to 105 s each on 4 vCPUs (AMD EPYC).", "vibrations by B3LYP-D4 in C-PCM water, in PySCF, 5 runs (2 to 17 atoms): 7 to 288 s each on 4 vCPUs (AMD EPYC).", "search by a learned potential (OrbMol-v2) plus a model of solvation, 2 runs (2 to 5 atoms): 11 to 12 s each on 4 vCPUs (AMD EPYC)."]}